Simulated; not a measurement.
{"formula": "RbAuF6", "space_group": "R-3", "property": "band gap", "method": {"name": "HSE06, without phonons or spin–orbit coupling, but for the values that name the coupling", "program": "dft", "known_error": "In our one test on a compound with trivalent Cu, Ag or Au, the mixed-valent AgO, HSE06's gap was a few tenths of an eV narrower than the measured one, though it often overstates other metals' gaps between d levels."}, "notes": ["If this gap lies between the filled and the empty d levels of Au, excitations within that shell can absorb light far below it.", "The change that spin–orbit coupling makes to the gap is from HSE06 made self-consistent with it.", "Coordinates of k are in the reciprocal axes of the conventional cell."], "values": {"band_gap_eV": 4.52, "gap_type": "direct", "valence_top_at": "zone-boundary point k = (0.5, 0.5, 0)", "conduction_bottom_at": "zone-boundary point k = (0.5, 0.5, 0)", "least_direct_gap_eV": 4.52, "band_gap_with_spin_orbit_eV": 4.48, "gap_type_with_spin_orbit": "indirect, but nearly direct", "least_direct_gap_with_spin_orbit_eV": 4.5}, "structure": {"cell": {"a": 7.623, "c": 7.556}, "sites": [["Rb", "3a", 0, 0, 0], ["Au", "3b", 0, 0, 0.5], ["F", "18f", 0.0558, 0.2234, 0.6505]], "relaxed_in": "r²SCAN", "starting_structure": "a calculated one from the Materials Cloud three-dimensional crystals database, as copied in the data set Massive Atomic Diversity"}, "ground_state": {"method": "r²SCAN", "program": "dft", "energy_above_hull_meV_per_atom": 0, "band_gap_eV": 2.87, "band_gap_with_spin_orbit_eV": 2.82, "magnetic_order": "none"}, "notes_on_the_results": {"notes": ["In hindsight, the test on AgO probably shows no error of HSE06's."]}, "run_times": {"this_property": ["HSE06 single point with band energies, 2 runs (8 atoms): 9 s (54 k-points, bands at 1 k-point) and 13 s (81 k-points, bands at 3 k-points) on 16 vCPUs (AMD EPYC).", "HSE06+SOC single point with band energies (8 atoms, 54 k-points, bands at 1 k-point): 54 s on 16 vCPUs (AMD EPYC).", "Together these used 20 vCPU-minutes."]}}